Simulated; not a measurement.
{"material": "amorphous Ca₇₀Zr₂₀La₁₀", "nominal_atomic_percent": {"Ca": 70.0, "La": 10.0, "Zr": 20.0}, "how_its_cells_were_made": "The learned potential PET-MAD-S 1.6 cooled 6 melts of about 100 atoms (starting temperature 1800 to 2300 K) at 20 to 25 K/ps, with its pressure corrected to DFT's, to 45% of their starting temperature, and then to 300 K in a few ps. VASP, in r²SCAN at one k-point, without spin, then relaxed each glass's atoms and volume at 0 K. So fast a quench leaves more disorder than a real glass has, and the composition may really crystallise or unmix.", "caution": "Some of these results are doubtful; see the notes after them.", "cell": "Number 2 of 6. One cell's values scatter about the glass's.", "atoms_in_the_cell": {"Ca": 70, "La": 10, "Zr": 20}, "structure": {"method": "A learned potential's quench, relaxed in r²SCAN by VASP.", "cubic_cell_side_angstrom": 15.711, "positions_angstrom": {"Ca": [[15.61, 15.69, 14.1], [5.99, 10.43, 13.59], [13.15, 13.15, 12.1], [8.2, 13.16, 8.12], [10.96, 4.02, 3.06], [7.47, 10.84, 4.3], [12.97, 2.75, 0.23], [14.77, 9.96, 2.61], [1.96, 7.64, 2.46], [4.78, 11.05, 7.33], [7.28, 7.78, 6.94], [3.2, 4.39, 3.47], [8.85, 7.24, 3.43], [15.31, 7.6, 5.43], [4.78, 15.15, 8.16], [9.79, 15.08, 11.07], [10.33, 7.2, 9.5], [9.4, 3.08, 12.36], [3.29, 11.14, 3.68], [10.62, 11.18, 10.45], [6.14, 13.47, 11.2], [11.59, 3.26, 9.09], [6.24, 3.57, 14.48], [8.55, 9.68, 0.7], [3.62, 3.38, 8.47], [12.52, 5.41, 12.69], [0.14, 3.65, 13.75], [3.39, 11.18, 10.86], [0.41, 10.56, 12.94], [3.93, 1.35, 5.15], [5.32, 1.02, 1.73], [9.2, 1.78, 0.48], [10.11, 10.2, 6.83], [3.37, 1.3, 14.29], [2.86, 5.06, 15.6], [8.23, 1.4, 4.27], [15.43, 7.49, 14.98], [14.96, 5.1, 2.59], [8.35, 1.31, 7.97], [9.13, 13.72, 1.86], [11.1, 10.4, 3.19], [13.39, 9.0, 11.46], [0.71, 3.88, 6.11], [12.16, 7.29, 1.18], [5.76, 12.51, 1.06], [4.35, 7.38, 9.69], [6.79, 4.42, 2.33], [7.25, 9.79, 10.18], [15.66, 3.01, 9.93], [0.56, 6.44, 11.37], [9.3, 5.6, 15.41], [5.94, 14.03, 4.7], [6.84, 6.63, 12.47], [6.95, 15.31, 14.3], [3.56, 4.35, 11.98], [5.65, 7.41, 0.2], [15.35, 12.73, 0.24], [5.33, 7.88, 3.67], [3.07, 7.16, 6.36], [7.32, 4.74, 9.42], [12.95, 1.34, 11.92], [12.34, 10.73, 15.14], [13.92, 6.1, 8.52], [9.95, 8.55, 13.12], [11.89, 14.85, 15.28], [6.12, 4.41, 5.89], [3.25, 13.44, 13.94], [9.19, 12.38, 13.74], [2.73, 10.3, 0.18], [6.05, 1.55, 11.17]], "La": [[1.1, 10.94, 6.39], [3.2, 7.99, 13.08], [1.18, 1.86, 1.49], [10.41, 13.88, 5.42], [2.25, 0.29, 10.96], [13.46, 9.78, 7.83], [9.78, 4.86, 6.34], [11.8, 7.16, 5.32], [2.36, 14.39, 2.1], [0.98, 9.22, 9.22]], "Zr": [[15.22, 13.68, 6.95], [12.38, 13.0, 8.2], [12.99, 4.31, 5.77], [14.0, 2.15, 4.21], [0.71, 0.42, 4.51], [12.72, 13.36, 2.75], [15.6, 13.16, 3.89], [11.85, 15.67, 8.17], [13.36, 11.85, 5.33], [14.75, 15.06, 9.51], [2.32, 14.01, 5.7], [0.77, 13.51, 11.59], [14.97, 11.98, 9.58], [14.45, 15.69, 2.2], [11.42, 1.73, 5.86], [1.34, 0.49, 7.59], [13.31, 15.05, 5.24], [14.16, 1.66, 7.25], [1.8, 13.4, 8.75], [11.62, 0.46, 2.99]]}}, "density": {"method": "The volume that VASP's r²SCAN gave after the learned potential's quench.", "known_error": "Against 31 measured amorphous metals it was 3% high on average, and its root-mean-square error in a change was 9%.", "g_per_cm3": 2.58}, "resistivity": {"method": "Calculated by the Kubo–Greenwood formula, in r²SCAN without spin, by our plane-wave PAW DFT code, at 500 eV on a shifted 3×3×3 mesh. The formula's delta function is broadened to a half-width of 0.1 eV at 1/e of its height. The conductivity is averaged over the axes. The structure is VASP's relaxed one, with no thermal motion, so the temperature enters only by the Fermi function. Spin–orbit coupling, localisation beyond the cell, and a real sample's impurities, voids and surfaces are left out.", "known_error": "It narrowly missed our bar on 93 measured amorphous metals with under 40% of Mn, Fe and Co. It was about 10% low on average, and the root-mean-square error of the logarithm was 26% (32% among films), against 53% for one constant. By a split made afterwards, the 71 that are based on transition metals give 21% against 28%, with 83% of clearly different pairs in the right order, where our bar is 85%. All ten that measure over 300 µΩ cm came out at 0.4 to 0.7 of that. Only one of the 93 held nitrogen, and none was a boride or phosphide of an early transition metal.", "at_300_k_microohm_cm": 132.0, "at_other_broadenings_microohm_cm": {"0.05 eV": 128.0, "0.2 eV": 138.0, "0.4 eV": 159.0}, "notes_on_the_results": {"cautions": ["Among the checked alloys that were calculated at 100 to 200 µΩ cm, one constant did as well as this method (22%), so a small difference from another such alloy may not be real."]}}, "density_of_states": {"method": "Our sums over the same levels, in r²SCAN without spin, by our plane-wave PAW DFT code, each broadened by exp(−x²/s²) with s = 0.15 eV, and counting both spins.", "known_error": "It wasn't checked against measurements. A measured Sommerfeld coefficient is larger than the bare one, by the electrons' coupling to vibrations and spins.", "at_the_fermi_level_per_ev_and_atom": 1.2}, "notes_on_the_results": {"caution": ["Some or all of this alloy's cells have partly unmixed, into domains about as wide as a cell. So the values can depend on the cell's size, and needn't be a uniform glass's."]}, "run_times": ["r²SCAN ground state and Kubo–Greenwood sums in our DFT code (100 atoms): 416 s on 60 vCPUs (Intel Xeon)."]}